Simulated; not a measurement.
{"material": "amorphous Al₁O₁.₀₉N₀.₂₇ on GaAs", "family": "amorphous insulators on silicon, germanium and other cubic channels", "design": {"channel": "GaAs", "host": "Al", "guest": null, "share": 0.3, "nitrogen": 0.2}, "what": "one periodic stack of amorphous Al₁O₁.₀₉N₀.₂₇ and GaAs(001), with two interfaces", "formula": "Al69Ga48As40N21O84", "method": "A stack is periodic, with two abrupt interfaces on GaAs(001), and has no native oxide, interlayer, hydrogen or fixed charge. Both of the channel's faces end in Ga. The insulator has just enough extra anions to take the electrons of the faces' cut bonds. The insulator was melted and quenched between the faces by the learned potential PET-MAD, with every mass set to 25 u, under restraints that keep the channel whole, its back bonds free of anions, the anions apart and the film unpolarised. Then r²SCAN relaxed it for up to about eight steps at one k-point, with the channel's inner planes held, and lined up the two sides by the potentials at their atoms. The insulator's edges are medians over 6 cells of the glass alone, which PET-MAD quenched and r²SCAN relaxed. They are from PBE0 with 1/ε∞ of exact exchange, in one snapshot of PET-MAD's zero-point and 300 K vibrations. The channel's edges are HSE06's at r²SCAN's lattice, with the valence edge raised as spin–orbit coupling raises r²SCAN's. The code is our DFT code, but for the channel's lattice and spin–orbit shift and the glass's ε∞, which are VASP's.", "check_against_measurements": {"summary": "This method failed its check, against internal photoemission from one group on 12 channels and photoemission from seven groups on silicon. Between channels, a change in the insulator's conduction edge over the channel's valence edge was 0.68 eV off (root mean square), where 0.5 was allowed and predicting no change gives 0.70. A change of insulator was 0.69 eV off for electrons, against 0.64, and 0.87 for holes, against 0.92. Without silica, both were about twice as far off as predicting no change. Against internal photoemission, the conduction edges of insulators other than silica lay 0.5 eV too low on silicon, on average, and 0.5 eV too high on germanium. Barriers for holes were 0.7 eV too high on average, and Al₂O₃'s and HfO₂'s on silicon 0.9 to 2.3 eV too high. Nine of the alloy channels weren't compared, SiGe among them. The channel's gap, which the barrier for electrons subtracts, is unchecked, as are the density, the permittivity and the bonds.", "properties": {}}, "caveats": ["The potential feels no long-range field, and it sets where the ions near the interface end up, and so the interface's dipole. Melting eight pairs again in r²SCAN moved their mean barriers by up to 0.7 eV, and the standard errors leave that out.", "A stack has a gap if r²SCAN gives it over 0.3 eV at its one k-point. The others are averaged in, and the mean is unsound if they are the majority.", "By our own rule, a cell is partly crystallised if its cations' strongest Bragg peak is over half a perfect crystal's. Glassy ones have 0.15 to 0.4 of it, and some lie between.", "The hybrid's gaps of these glasses can miss those of real films by about 2 eV either way. Silica's is 9.9 eV against a measured 8.9 (Afanas'ev and Stesmans, 2000)."], "against_photoemission": "This very pair wasn't compared. In the check's Al₂O₃ on GaAs, the insulator's conduction edge over the channel's valence edge is 0.12 eV below one group's measured value, and the barrier for holes is 1.19 eV above what follows from that group's gap of the insulator. Nitrogen moves the valence edge, and this design may miss by another amount.", "this_stack": {"electron_barrier_ev": 1.432, "hole_barrier_ev": 3.257, "r2scan_gap_at_one_k_point_ev": 1.582}, "mean_of_all_stacks": {"electron_barrier_ev": 1.871, "hole_barrier_ev": 2.823, "percent_with_a_gap": 90.0}, "partly_crystallised": false, "strongest_bragg_peak_of_the_cations": 0.142, "mean_atom_of_the_channel_faces": {"bonds_to_insulator_anions": 2.0, "bonds_to_insulator_cations": 0.125, "bonds_along_the_face": 0.0, "share_with_under_four_bonds": 0.062}, "largest_force_left_ev_angstrom": 0.053, "quench_ps": 13.8, "structure_from_learned_potential": {"lattice_angstrom": [[11.336, 0.0, 0.0], [0.0, 11.336, 0.0], [0.0, 0.0, 32.035]], "sites_fractional": [["Ga", 0.026, 0.0084, 0.4411], ["Ga", 0.2329, 0.2537, 0.4361], ["Ga", 0.0009, 0.5031, 0.448], ["Ga", 0.2229, 0.7095, 0.4492], ["Ga", 0.5308, 0.0629, 0.4377], ["Ga", 0.7646, 0.206, 0.4399], ["Ga", 0.5582, 0.5097, 0.4458], ["Ga", 0.7976, 0.8346, 0.4536], ["As", 0.1114, 0.3839, 0.396], ["As", 0.3736, 0.139, 0.3951], ["As", 0.1362, 0.8641, 0.3999], ["As", 0.388, 0.617, 0.4062], ["As", 0.6524, 0.373, 0.3987], ["As", 0.894, 0.1142, 0.3924], ["As", 0.6327, 0.892, 0.4024], ["As", 0.8727, 0.6433, 0.4078], ["Ga", 0.002, 0.2545, 0.3511], ["Ga", 0.2534, 0.9978, 0.3546], ["Ga", 0.9999, 0.7516, 0.3563], ["Ga", 0.2568, 0.5041, 0.3558], ["Ga", 0.508, 0.2615, 0.3539], ["Ga", 0.7514, 0.9992, 0.352], ["Ga", 0.5022, 0.7521, 0.3578], ["Ga", 0.7581, 0.5125, 0.3557], ["As", 0.125, 0.125, 0.3096], ["As", 0.375, 0.375, 0.3096], ["As", 0.125, 0.625, 0.3096], ["As", 0.375, 0.875, 0.3096], ["As", 0.625, 0.125, 0.3096], ["As", 0.875, 0.375, 0.3096], ["As", 0.625, 0.625, 0.3096], ["As", 0.875, 0.875, 0.3096], ["Ga", 0.0, 0.0, 0.2654], ["Ga", 0.25, 0.25, 0.2654], ["Ga", 0.0, 0.5, 0.2654], ["Ga", 0.25, 0.75, 0.2654], ["Ga", 0.5, 0.0, 0.2654], ["Ga", 0.75, 0.25, 0.2654], ["Ga", 0.5, 0.5, 0.2654], ["Ga", 0.75, 0.75, 0.2654], ["As", 0.125, 0.375, 0.2212], ["As", 0.375, 0.125, 0.2212], ["As", 0.125, 0.875, 0.2212], ["As", 0.375, 0.625, 0.2212], ["As", 0.625, 0.375, 0.2212], ["As", 0.875, 0.125, 0.2212], ["As", 0.625, 0.875, 0.2212], ["As", 0.875, 0.625, 0.2212], ["Ga", 0.0, 0.25, 0.1769], ["Ga", 0.25, 0.0, 0.1769], ["Ga", 0.0, 0.75, 0.1769], ["Ga", 0.25, 0.5, 0.1769], ["Ga", 0.5, 0.25, 0.1769], ["Ga", 0.75, 0.0, 0.1769], ["Ga", 0.5, 0.75, 0.1769], ["Ga", 0.75, 0.5, 0.1769], ["As", 0.125, 0.125, 0.1327], ["As", 0.375, 0.375, 0.1327], ["As", 0.125, 0.625, 0.1327], ["As", 0.375, 0.875, 0.1327], ["As", 0.625, 0.125, 0.1327], ["As", 0.875, 0.375, 0.1327], ["As", 0.625, 0.625, 0.1327], ["As", 0.875, 0.875, 0.1327], ["Ga", 0.0059, 0.9953, 0.0908], ["Ga", 0.2495, 0.2538, 0.085], ["Ga", 0.0027, 0.5019, 0.0855], ["Ga", 0.2588, 0.7462, 0.0848], ["Ga", 0.4853, 0.0101, 0.0881], ["Ga", 0.74, 0.2598, 0.0925], ["Ga", 0.4983, 0.5018, 0.0858], ["Ga", 0.7508, 0.7459, 0.0887], ["As", 0.1336, 0.386, 0.0367], ["As", 0.3595, 0.1234, 0.0355], ["As", 0.1261, 0.8724, 0.0438], ["As", 0.3937, 0.6353, 0.0342], ["As", 0.6103, 0.3595, 0.0451], ["As", 0.8835, 0.1429, 0.0583], ["As", 0.6198, 0.8823, 0.0506], ["As", 0.8686, 0.619, 0.0399], ["Ga", 0.989, 0.2514, 0.0038], ["Ga", 0.1782, 0.0333, 0.9942], ["Ga", 0.9766, 0.7728, 0.0019], ["Ga", 0.2867, 0.4918, 0.9879], ["Ga", 0.4797, 0.2457, 0.9857], ["Ga", 0.7598, 0.0123, 0.0205], ["Ga", 0.5419, 0.7777, 0.9916], ["Ga", 0.747, 0.4683, 0.0021], ["N", 0.2575, 0.4163, 0.5597], ["Al", 0.3386, 0.3409, 0.919], ["O", 0.4855, 0.4413, 0.7978], ["Al", 0.3725, 0.5411, 0.8012], ["O", 0.6703, 0.3168, 0.8246], ["N", 0.8962, 0.9595, 0.5668], ["O", 0.8259, 0.6869, 0.8941], ["O", 0.8473, 0.3345, 0.9799], ["Al", 0.0074, 0.8878, 0.5298], ["O", 0.2633, 0.4728, 0.767], ["O", 0.8153, 0.8924, 0.7677], ["Al", 0.8923, 0.6166, 0.5807], ["Al", 0.4152, 0.1712, 0.7155], ["O", 0.4231, 0.8347, 0.9556], ["O", 0.9782, 0.0548, 0.7706], ["O", 0.6159, 0.2884, 0.9502], ["O", 0.885, 0.6407, 0.5224], ["Al", 0.3529, 0.2811, 0.5609], ["O", 0.1466, 0.6886, 0.7892], ["Al", 0.6306, 0.6739, 0.7245], ["O", 0.3101, 0.7875, 0.5842], ["N", 0.04, 0.2478, 0.5478], ["Al", 0.5327, 0.2574, 0.6398], ["Al", 0.4305, 0.7361, 0.6188], ["O", 0.1002, 0.0147, 0.5366], ["Al", 0.8131, 0.0132, 0.5184], ["O", 0.7026, 0.8982, 0.5015], ["Al", 0.3689, 0.478, 0.6006], ["O", 0.7106, 0.1215, 0.7584], ["O", 0.3129, 0.5534, 0.8517], ["Al", 0.8305, 0.0358, 0.7867], ["N", 0.4718, 0.5972, 0.5905], ["Al", 0.2693, 0.335, 0.6557], ["Al", 0.8394, 0.8758, 0.6142], ["Al", 0.4026, 0.8521, 0.697], ["N", 0.0466, 0.1192, 0.9729], ["Al", 0.0012, 0.3807, 0.8086], ["Al", 0.9466, 0.8116, 0.905], ["N", 0.9248, 0.9235, 0.4794], ["O", 0.8947, 0.2835, 0.7799], ["O", 0.2874, 0.1507, 0.5394], ["O", 0.9736, 0.2837, 0.7045], ["Al", 0.1338, 0.5551, 0.7585], ["Al", 0.047, 0.6287, 0.5267], ["N", 0.7901, 0.7179, 0.7164], ["Al", 0.8941, 0.591, 0.8582], ["O", 0.7673, 0.5233, 0.573], ["O", 0.2175, 0.2516, 0.8981], ["O", 0.3251, 0.2897, 0.8262], ["O", 0.5113, 0.1554, 0.8375], ["Al", 0.9852, 0.2828, 0.6491], ["O", 0.569, 0.9433, 0.7953], ["O", 0.8543, 0.1621, 0.4924], ["O", 0.1117, 0.9599, 0.6181], ["Al", 0.9219, 0.02, 0.962], ["O", 0.8829, 0.4977, 0.684], ["Al", 0.5728, 0.4274, 0.9285], ["O", 0.2914, 0.2788, 0.7065], ["O", 0.4935, 0.2245, 0.5394], ["N", 0.478, 0.0236, 0.7068], ["N", 0.0782, 0.7624, 0.5537], ["O", 0.0487, 0.8578, 0.8603], ["O", 0.5169, 0.7846, 0.7298], ["O", 0.6538, 0.6958, 0.7829], ["O", 0.6545, 0.3584, 0.6376], ["Al", 0.7598, 0.232, 0.9501], ["O", 0.3587, 0.1632, 0.7664], ["O", 0.8981, 0.3513, 0.6131], ["O", 0.7473, 0.3191, 0.5438], ["N", 0.1299, 0.5728, 0.4807], ["Al", 0.5278, 0.7902, 0.786], ["N", 0.6217, 0.5388, 0.4982], ["O", 0.4824, 0.866, 0.6458], ["Al", 0.3816, 0.697, 0.8648], ["O", 0.4695, 0.3789, 0.8882], ["O", 0.2522, 0.7006, 0.9028], ["O", 0.1085, 0.4159, 0.8502], ["O", 0.0981, 0.0776, 0.708], ["O", 0.6905, 0.4738, 0.8923], ["Al", 0.6776, 0.6484, 0.9171], ["O", 0.5988, 0.5466, 0.6988], ["Al", 0.0499, 0.7319, 0.8285], ["Al", 0.2623, 0.7992, 0.7786], ["O", 0.4927, 0.7609, 0.525], ["Al", 0.6423, 0.2182, 0.5198], ["Al", 0.1576, 0.8171, 0.5988], ["O", 0.6904, 0.9243, 0.6181], ["O", 0.5255, 0.2774, 0.6957], ["O", 0.8898, 0.4211, 0.4892], ["O", 0.3906, 0.8564, 0.8785], ["Al", 0.3672, 0.1375, 0.8202], ["Al", 0.3319, 0.7447, 0.5304], ["Al", 0.0335, 0.019, 0.6619], ["Al", 0.8018, 0.7394, 0.7748], ["N", 0.6551, 0.7979, 0.9457], ["O", 0.0355, 0.1167, 0.8585], ["O", 0.1276, 0.3291, 0.6321], ["Al", 0.1262, 0.7754, 0.7003], ["O", 0.2677, 0.0632, 0.8549], ["Al", 0.4231, 0.0828, 0.5282], ["O", 0.2616, 0.8121, 0.4899], ["Al", 0.5123, 0.6051, 0.5343], ["Al", 0.8381, 0.8762, 0.7101], ["N", 0.3942, 0.3081, 0.6168], ["N", 0.7753, 0.0738, 0.8359], ["Al", 0.6208, 0.0386, 0.8413], ["N", 0.1218, 0.2647, 0.7869], ["Al", 0.9, 0.2868, 0.521], ["O", 0.2842, 0.4901, 0.6479], ["Al", 0.0978, 0.3811, 0.5781], ["Al", 0.1415, 0.1517, 0.5172], ["Al", 0.7776, 0.5186, 0.5158], ["O", 0.9015, 0.9348, 0.6629], ["Al", 0.723, 0.9451, 0.9296], ["O", 0.0458, 0.6242, 0.8688], ["O", 0.6423, 0.5447, 0.961], ["Al", 0.0177, 0.067, 0.582], ["O", 0.7008, 0.096, 0.5474], ["Al", 0.2411, 0.6226, 0.6664], ["N", 0.7554, 0.0768, 0.9654], ["N", 0.3902, 0.7195, 0.8033], ["O", 0.8828, 0.9084, 0.9988], ["Al", 0.2563, 0.4763, 0.5048], ["O", 0.9986, 0.4816, 0.7643], ["O", 0.1443, 0.7365, 0.6465], ["Al", 0.552, 0.8957, 0.5138], ["O", 0.1319, 0.1357, 0.4625], ["Al", 0.7653, 0.3613, 0.8658], ["O", 0.024, 0.7653, 0.948], ["O", 0.8203, 0.2394, 0.8974], ["O", 0.01, 0.8491, 0.7241], ["O", 0.4207, 0.3987, 0.9662], ["Al", 0.7593, 0.3845, 0.5969], ["Al", 0.2692, 0.3067, 0.7669], ["Al", 0.1711, 0.2734, 0.8459], ["O", 0.0262, 0.5225, 0.5697], ["Al", 0.5244, 0.8356, 0.909], ["N", 0.6232, 0.1752, 0.4655], ["O", 0.8792, 0.4446, 0.8418], ["Al", 0.6318, 0.4003, 0.6945], ["O", 0.2889, 0.3447, 0.4787], ["Al", 0.2947, 0.8388, 0.9236], ["Al", 0.606, 0.0079, 0.7433], ["N", 0.8799, 0.959, 0.9101], ["O", 0.9857, 0.137, 0.6311], ["O", 0.7376, 0.3655, 0.7334], ["O", 0.3677, 0.7045, 0.6691], ["O", 0.903, 0.6897, 0.8126], ["O", 0.5017, 0.9792, 0.5593], ["N", 0.8623, 0.7147, 0.6232], ["Al", 0.8942, 0.4065, 0.7271], ["Al", 0.0214, 0.1941, 0.7489], ["O", 0.1459, 0.6195, 0.7098], ["O", 0.3608, 0.5919, 0.5127], ["O", 0.609, 0.961, 0.8896], ["O", 0.2376, 0.4693, 0.9304], ["O", 0.6954, 0.9478, 0.7025], ["Al", 0.6249, 0.0302, 0.5871], ["Al", 0.7373, 0.267, 0.7776], ["Al", 0.185, 0.5503, 0.885], ["Al", 0.5882, 0.9738, 0.6623], ["Al", 0.1022, 0.964, 0.7469], ["Al", 0.1215, 0.9948, 0.844], ["O", 0.388, 0.1881, 0.9375], ["O", 0.5771, 0.1126, 0.63], ["O", 0.2295, 0.9789, 0.9359], ["O", 0.5345, 0.6828, 0.8876], ["Al", 0.2759, 0.1112, 0.9108], ["O", 0.1699, 0.9258, 0.7965], ["Al", 0.8441, 0.6377, 0.6715], ["N", 0.2503, 0.856, 0.7244], ["Al", 0.8848, 0.0967, 0.8751], ["Al", 0.5065, 0.3323, 0.8358], ["O", 0.4577, 0.9938, 0.4849]]}, "structure_after_r2scan": {"lattice_angstrom": [[11.336, 0.0, 0.0], [0.0, 11.336, 0.0], [0.0, 0.0, 32.035]], "sites_fractional": [["Ga", 0.0203, 0.0004, 0.4411], ["Ga", 0.2296, 0.2449, 0.4359], ["Ga", 0.9963, 0.4925, 0.448], ["Ga", 0.2195, 0.7013, 0.4491], ["Ga", 0.5274, 0.0537, 0.4367], ["Ga", 0.7597, 0.1999, 0.4398], ["Ga", 0.5514, 0.5028, 0.4454], ["Ga", 0.7935, 0.8221, 0.4527], ["As", 0.1095, 0.3777, 0.396], ["As", 0.3713, 0.1337, 0.3947], ["As", 0.135, 0.8591, 0.4001], ["As", 0.385, 0.6128, 0.406], ["As", 0.65, 0.3683, 0.3986], ["As", 0.892, 0.1107, 0.3928], ["As", 0.6323, 0.8864, 0.4016], ["As", 0.8711, 0.6369, 0.4081], ["Ga", 0.999, 0.2509, 0.3509], ["Ga", 0.2505, 0.9947, 0.3545], ["Ga", 0.9979, 0.7488, 0.3563], ["Ga", 0.2538, 0.5009, 0.3558], ["Ga", 0.5055, 0.2585, 0.354], ["Ga", 0.7498, 0.9974, 0.3519], ["Ga", 0.5009, 0.7502, 0.3575], ["Ga", 0.7556, 0.5092, 0.3558], ["As", 0.125, 0.125, 0.3096], ["As", 0.375, 0.375, 0.3096], ["As", 0.125, 0.625, 0.3096], ["As", 0.375, 0.875, 0.3096], ["As", 0.625, 0.125, 0.3096], ["As", 0.875, 0.375, 0.3096], ["As", 0.625, 0.625, 0.3096], ["As", 0.875, 0.875, 0.3096], ["Ga", 0.0, 0.0, 0.2654], ["Ga", 0.25, 0.25, 0.2654], ["Ga", 0.0, 0.5, 0.2654], ["Ga", 0.25, 0.75, 0.2654], ["Ga", 0.5, 0.0, 0.2654], ["Ga", 0.75, 0.25, 0.2654], ["Ga", 0.5, 0.5, 0.2654], ["Ga", 0.75, 0.75, 0.2654], ["As", 0.125, 0.375, 0.2212], ["As", 0.375, 0.125, 0.2212], ["As", 0.125, 0.875, 0.2212], ["As", 0.375, 0.625, 0.2212], ["As", 0.625, 0.375, 0.2212], ["As", 0.875, 0.125, 0.2212], ["As", 0.625, 0.875, 0.2212], ["As", 0.875, 0.625, 0.2212], ["Ga", 0.0, 0.25, 0.1769], ["Ga", 0.25, 0.0, 0.1769], ["Ga", 0.0, 0.75, 0.1769], ["Ga", 0.25, 0.5, 0.1769], ["Ga", 0.5, 0.25, 0.1769], ["Ga", 0.75, 0.0, 0.1769], ["Ga", 0.5, 0.75, 0.1769], ["Ga", 0.75, 0.5, 0.1769], ["As", 0.125, 0.125, 0.1327], ["As", 0.375, 0.375, 0.1327], ["As", 0.125, 0.625, 0.1327], ["As", 0.375, 0.875, 0.1327], ["As", 0.625, 0.125, 0.1327], ["As", 0.875, 0.375, 0.1327], ["As", 0.625, 0.625, 0.1327], ["As", 0.875, 0.875, 0.1327], ["Ga", 0.0068, 0.9939, 0.0907], ["Ga", 0.2486, 0.2528, 0.0848], ["Ga", 0.0021, 0.5, 0.0852], ["Ga", 0.2602, 0.7446, 0.0848], ["Ga", 0.4849, 0.0095, 0.0883], ["Ga", 0.74, 0.2593, 0.0925], ["Ga", 0.4988, 0.4996, 0.0857], ["Ga", 0.7507, 0.7442, 0.0884], ["As", 0.1291, 0.3805, 0.0359], ["As", 0.3552, 0.1176, 0.0357], ["As", 0.1251, 0.8679, 0.0437], ["As", 0.3911, 0.6293, 0.0339], ["As", 0.6066, 0.3539, 0.0448], ["As", 0.8801, 0.1383, 0.0582], ["As", 0.6155, 0.8778, 0.0508], ["As", 0.8643, 0.6126, 0.0394], ["Ga", 0.9837, 0.2437, 0.003], ["Ga", 0.174, 0.0264, 0.9937], ["Ga", 0.9738, 0.7669, 0.0028], ["Ga", 0.2827, 0.4833, 0.9874], ["Ga", 0.4745, 0.2381, 0.9858], ["Ga", 0.7566, 0.0057, 0.021], ["Ga", 0.5324, 0.7715, 0.9925], ["Ga", 0.7431, 0.4592, 0.001], ["N", 0.2529, 0.4043, 0.5588], ["Al", 0.3322, 0.3303, 0.9192], ["O", 0.4801, 0.4308, 0.7977], ["Al", 0.3656, 0.5284, 0.801], ["O", 0.6631, 0.3015, 0.8228], ["N", 0.8886, 0.9455, 0.5664], ["O", 0.8182, 0.6741, 0.8955], ["O", 0.8416, 0.3265, 0.9787], ["Al", 0.0004, 0.8753, 0.5292], ["O", 0.2571, 0.4592, 0.7667], ["O", 0.809, 0.8763, 0.7673], ["Al", 0.8857, 0.6027, 0.5802], ["Al", 0.4085, 0.1558, 0.7144], ["O", 0.4136, 0.8245, 0.9557], ["O", 0.9704, 0.0406, 0.7693], ["O", 0.6094, 0.2778, 0.9503], ["O", 0.8804, 0.6287, 0.5219], ["Al", 0.3468, 0.2685, 0.5593], ["O", 0.1373, 0.6746, 0.7896], ["Al", 0.6226, 0.6583, 0.7242], ["O", 0.3032, 0.7729, 0.5841], ["N", 0.0343, 0.2388, 0.5468], ["Al", 0.5254, 0.2425, 0.6385], ["Al", 0.4239, 0.721, 0.6186], ["O", 0.0912, 0.0041, 0.5361], ["Al", 0.8068, 0.9999, 0.5173], ["O", 0.697, 0.8834, 0.5001], ["Al", 0.3631, 0.4643, 0.5999], ["O", 0.7036, 0.1058, 0.7575], ["O", 0.3066, 0.5414, 0.8518], ["Al", 0.8234, 0.02, 0.7859], ["N", 0.4657, 0.5834, 0.5901], ["Al", 0.2622, 0.3205, 0.6542], ["Al", 0.8313, 0.8612, 0.6134], ["Al", 0.3946, 0.8373, 0.6966], ["N", 0.0414, 0.11, 0.9728], ["Al", 0.9949, 0.3667, 0.8079], ["Al", 0.9393, 0.7993, 0.9053], ["N", 0.9192, 0.9122, 0.4787], ["O", 0.8882, 0.2702, 0.7789], ["O", 0.2806, 0.1379, 0.5384], ["O", 0.9689, 0.2692, 0.7038], ["Al", 0.1269, 0.5414, 0.7585], ["Al", 0.0421, 0.6171, 0.5265], ["N", 0.7819, 0.7024, 0.7161], ["Al", 0.8837, 0.5748, 0.8594], ["O", 0.7619, 0.5085, 0.5714], ["O", 0.2125, 0.2423, 0.8963], ["O", 0.3228, 0.2778, 0.8247], ["O", 0.5043, 0.141, 0.8369], ["Al", 0.9787, 0.2687, 0.6482], ["O", 0.561, 0.9284, 0.7946], ["O", 0.8485, 0.1485, 0.4924], ["O", 0.1047, 0.9455, 0.618], ["Al", 0.9171, 0.0091, 0.9616], ["O", 0.8792, 0.4851, 0.6842], ["Al", 0.5694, 0.4156, 0.927], ["O", 0.2844, 0.2637, 0.7051], ["O", 0.4871, 0.2097, 0.539], ["N", 0.4701, 0.0079, 0.7061], ["N", 0.0707, 0.7508, 0.5536], ["O", 0.0406, 0.8429, 0.8602], ["O", 0.5085, 0.7685, 0.7294], ["O", 0.6452, 0.681, 0.7827], ["O", 0.6457, 0.3449, 0.6365], ["Al", 0.7539, 0.2219, 0.9495], ["O", 0.3527, 0.1501, 0.7655], ["O", 0.8877, 0.3375, 0.6139], ["O", 0.7406, 0.3012, 0.5442], ["N", 0.1253, 0.5614, 0.4807], ["Al", 0.5196, 0.7754, 0.7856], ["N", 0.6166, 0.5291, 0.4976], ["O", 0.4743, 0.8513, 0.6455], ["Al", 0.3738, 0.6854, 0.8647], ["O", 0.4634, 0.365, 0.8879], ["O", 0.2445, 0.6891, 0.9025], ["O", 0.1047, 0.4068, 0.8482], ["O", 0.0921, 0.0627, 0.7073], ["O", 0.6855, 0.4557, 0.8907], ["Al", 0.6698, 0.644, 0.9184], ["O", 0.5923, 0.5308, 0.6985], ["Al", 0.0393, 0.7158, 0.8289], ["Al", 0.2531, 0.7853, 0.7787], ["O", 0.4878, 0.7488, 0.5248], ["Al", 0.6361, 0.2031, 0.5194], ["Al", 0.1509, 0.8031, 0.5986], ["O", 0.6819, 0.909, 0.6173], ["O", 0.5186, 0.2618, 0.6948], ["O", 0.8814, 0.4087, 0.4887], ["O", 0.3825, 0.8443, 0.8784], ["Al", 0.3607, 0.1239, 0.8193], ["Al", 0.328, 0.7328, 0.5302], ["Al", 0.0254, 0.0046, 0.6615], ["Al", 0.7935, 0.7236, 0.7745], ["N", 0.6456, 0.7907, 0.9469], ["O", 0.025, 0.0982, 0.8584], ["O", 0.1204, 0.3153, 0.6308], ["Al", 0.1195, 0.7602, 0.6998], ["O", 0.2597, 0.0517, 0.8542], ["Al", 0.4156, 0.0689, 0.527], ["O", 0.256, 0.802, 0.4906], ["Al", 0.5075, 0.5933, 0.5342], ["Al", 0.8304, 0.8608, 0.7094], ["N", 0.3868, 0.2939, 0.6157], ["N", 0.7673, 0.0559, 0.8352], ["Al", 0.6126, 0.024, 0.8406], ["N", 0.1168, 0.2512, 0.7865], ["Al", 0.8927, 0.2743, 0.5207], ["O", 0.2763, 0.4755, 0.6468], ["Al", 0.0939, 0.3698, 0.577], ["Al", 0.1341, 0.1405, 0.5167], ["Al", 0.7724, 0.5098, 0.5143], ["O", 0.8924, 0.9214, 0.6623], ["Al", 0.7142, 0.9364, 0.9301], ["O", 0.0359, 0.6105, 0.87], ["O", 0.6386, 0.5337, 0.9595], ["Al", 0.0094, 0.0516, 0.5818], ["O", 0.6917, 0.0781, 0.5461], ["Al", 0.2338, 0.6074, 0.6658], ["N", 0.7503, 0.0674, 0.9655], ["N", 0.3815, 0.7062, 0.8032], ["O", 0.8797, 0.9019, 0.0002], ["Al", 0.2524, 0.4655, 0.5039], ["O", 0.992, 0.4675, 0.7636], ["O", 0.1374, 0.7211, 0.6461], ["Al", 0.5463, 0.8832, 0.5124], ["O", 0.1271, 0.127, 0.4619], ["Al", 0.7589, 0.3441, 0.864], ["O", 0.0191, 0.759, 0.9486], ["O", 0.812, 0.2241, 0.8965], ["O", 0.0029, 0.835, 0.7229], ["O", 0.4142, 0.3897, 0.9664], ["Al", 0.7513, 0.3706, 0.5959], ["Al", 0.2632, 0.2933, 0.7652], ["Al", 0.1705, 0.2669, 0.8441], ["O", 0.0207, 0.5103, 0.5694], ["Al", 0.5152, 0.826, 0.9094], ["N", 0.6187, 0.1653, 0.4648], ["O", 0.8749, 0.4285, 0.8418], ["Al", 0.6247, 0.3847, 0.6933], ["O", 0.2892, 0.3357, 0.4778], ["Al", 0.2861, 0.8278, 0.9235], ["Al", 0.5983, 0.9928, 0.7424], ["N", 0.8706, 0.9456, 0.9105], ["O", 0.9788, 0.1228, 0.6305], ["O", 0.7316, 0.3488, 0.7317], ["O", 0.3601, 0.6893, 0.6688], ["O", 0.8924, 0.6736, 0.8133], ["O", 0.4925, 0.9649, 0.5583], ["N", 0.8529, 0.7003, 0.6227], ["Al", 0.8884, 0.3913, 0.7265], ["Al", 0.0164, 0.1797, 0.7483], ["O", 0.1409, 0.6052, 0.7098], ["O", 0.3561, 0.5809, 0.512], ["O", 0.6001, 0.9506, 0.8899], ["O", 0.2301, 0.4578, 0.9303], ["O", 0.6873, 0.9319, 0.7019], ["Al", 0.6159, 0.0145, 0.5862], ["Al", 0.7309, 0.2518, 0.7761], ["Al", 0.1779, 0.5392, 0.8849], ["Al", 0.5804, 0.9585, 0.6615], ["Al", 0.0964, 0.9488, 0.746], ["Al", 0.1134, 0.9806, 0.8437], ["O", 0.3773, 0.1787, 0.9387], ["O", 0.5693, 0.0974, 0.6292], ["O", 0.2231, 0.9693, 0.9356], ["O", 0.5279, 0.6729, 0.8882], ["Al", 0.268, 0.1015, 0.9101], ["O", 0.1624, 0.913, 0.7962], ["Al", 0.8363, 0.623, 0.6709], ["N", 0.2423, 0.8419, 0.7245], ["Al", 0.8756, 0.0807, 0.8745], ["Al", 0.4987, 0.32, 0.835], ["O", 0.4535, 0.9823, 0.4834]]}, "definitions": "The barrier for holes is the channel's valence edge less the insulator's, and that for electrons is the insulator's conduction edge less the channel's. By our own rule, the glass's valence edge passes over one filled level for every 20 anions, which in oxides usually puts it 0.2 to 0.7 eV under the highest, and with nitrogen can put it further. Its conduction edge passes over up to as many empty levels that are spread over fewer than ten atoms.", "run_times": ["r²SCAN and HSE06 on the channel's crystal in our DFT code (8 atoms): 46 s on 16 vCPUs (Intel Xeon).", "melt, quench and vibrations of the glass with PET-MAD, 6 runs (130 atoms): 1,934 to 3,005 s each on 4 vCPUs (AMD EPYC).", "r²SCAN relaxation of the glass in our DFT code, 6 runs (130 atoms): 76 to 394 s each on 16 vCPUs (AMD EPYC, Intel Xeon).", "levels of the glass in our DFT code, once with HSE06 and twice with dielectric-dependent PBE0, 6 runs (130 atoms): 138 to 437 s each on 16 vCPUs (AMD EPYC, Intel Xeon).", "melt and quench of the insulator on the channel with PET-MAD, 10 runs (262 atoms): 598 to 1,761 s each on 16 vCPUs (AMD EPYC, Intel Xeon).", "r²SCAN relaxation of the stack in our DFT code, 10 runs (262 atoms): 193 to 485 s each on 16 vCPUs (Intel Xeon)."]}